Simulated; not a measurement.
{"material": "amorphous Al₄₅Si₃₉Mg₈Sc₈ oxide", "family": "silicate, aluminate and oxynitride glasses", "design": {"Al": 45, "Mg": 8, "Sr": 0, "La": 0, "Y": 0, "Sc": 8, "Ta": 0, "Ti": 0, "nitrogen": 0}, "nominal_atomic_percent": {"Al": 16.95, "Si": 14.69, "Mg": 3.01, "Sc": 3.01, "O": 62.34}, "method": "A learned potential (a NEP fitted to r²SCAN) cooled 16 melts of about 401 atoms from 3638 K at 7 K/ps in LAMMPS. Anions were kept from pairing in the melts, and any percentage of N in the name is of the anions. The densities and neighbours are the potential's, at 300 K, over the 16 that stayed amorphous. The mean coordination counts the anions around a cation, which lie within 2.4 Å of Al, 2.7 Å of Mg, 2.75 Å of Sc and 2.1 Å of Si. The neighbours are counted in the same way. The rest are means over small cells, which the potential quenched faster. r²SCAN in the DFT code relaxed the atoms without spin, in a cell whose volume the potential had set, and HSE06 was run on the result. A gap lies between a cell's highest filled and lowest empty levels at Γ, so tail and defect states count. The formation energy is from the elements' crystals and O₂ and N₂ molecules, with no correction. The quench is many orders of magnitude faster than any real melt's, and the glass has no hydrogen or pores, so a deposited film may be denser or lighter. This composition may crystallise or unmix when it is really melted.", "check_against_measurements": {"summary": "This method's density was compared with 56 measurements on bulk silicate, aluminate and oxynitride glasses, of which 23 were new after the potential's last refit. It was 4% low on average and 11% low at worst, in the only glass with Ta, and a change between two glasses was off by 3.7% (root mean square). Only one glass had Ti, and every one with nitrogen also had Mg, Sr, Sc, Y or La. The number density is the same quantity over the known mean mass, so it has the same errors. No deposited film was compared, and nor was any gap, formation energy or coordination number.", "properties": {"density": {"bar": "met", "least_change_taken_as_resolved": "8%"}, "number density": {"bar": "met", "least_change_taken_as_resolved": "8%"}}}, "density_g_per_cm3": {"mean": 2.669, "standard_error": 0.012}, "atoms_per_nm3": {"mean": 77.427, "standard_error": 0.346}, "mean_coordination": {"mean": 4.335, "standard_error": 0.009}, "formation_energy_ev_per_atom": {"mean": -3.056, "standard_error": 0.009}, "r2scan_gap_ev": {"mean": 4.524, "standard_error": 0.109}, "hse06_gap_ev": {"mean": 5.736, "standard_error": 0.089}, "each_glass_density_g_per_cm3": [2.612, 2.556, 2.717, 2.705, 2.631, 2.661, 2.668, 2.71, 2.694, 2.674, 2.654, 2.744, 2.708, 2.683, 2.676, 2.609], "neighbours": {"Al": {"O": {"number": 4.28, "distance_angstrom": 1.805}}, "Mg": {"O": {"number": 4.891, "distance_angstrom": 2.119}}, "Sc": {"O": {"number": 5.694, "distance_angstrom": 2.166}}, "Si": {"O": {"number": 4.006, "distance_angstrom": 1.632}}}, "small_cells": {"asked": 6, "relaxed": 6, "with_hse06": 6, "whose_relaxation_ended_early": 0, "with_crystalline_order": 0}, "run_times": ["a learned potential's quench at 7 K/ps in LAMMPS, 4 melts to a run, 4 runs (401 atoms): 3,030 to 3,356 s each on 4 vCPUs (Intel Xeon).", "a learned potential's quench of 6 small cells in LAMMPS (80 atoms): 267 s on 4 vCPUs (AMD EPYC).", "r²SCAN relaxation, 6 runs (79 to 82 atoms): 19 to 93 s each on 16 vCPUs (AMD EPYC, Intel Xeon).", "r²SCAN single point, 6 runs (79 to 82 atoms): 5 to 14 s each on 16 vCPUs (AMD EPYC, Intel Xeon).", "HSE06 single point, 6 runs (79 to 82 atoms): 9 to 49 s each on 16 vCPUs (AMD EPYC, Intel Xeon)."]}